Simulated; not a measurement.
{"title": "The residual resistivity of Rh (fcc) with Cl on sites of Rh, 2.9 for each 100 of all its sites", "composition, at.%": {"Rh": 97.1, "Cl": 2.9}, "the perfect crystal": "Rh (fcc), Fm-3m (225)", "series": ["The residual resistivity of Rh (fcc) with Cl on sites of Rh", "The residual resistivity of Rh (fcc) with defects, about 3 for each 100 of all the crystal's sites", "The residual resistivity of metals with Cl on sites of the host, about 3 for each 100 of all the crystal's sites"], "method": "The Kubo–Greenwood formula, summed by our own script on the levels and velocities of plane-wave PAW DFT in VASP 6.6.1, in r²SCAN, PBEsol and LDA, all on structures that PBEsol relaxed at 400 eV on 2×2×2 k-points. Each method has one self-consistent run on each cell, on 8 other inequivalent k-points, at 400 eV, with a Gaussian smearing of 0.1 eV and the PBE PAW datasets Cl and Rh. The runs have no spin, and no moments were tried. A periodic cell conducts perfectly by itself, so each one's conductivity, as a mean over directions, was summed with an added scattering rate η of 0.1 to 0.5 eV (a Lorentzian's half width), and fitted to 1/(ρ + aη) + cη. The result is the cells' mean ρ, and the extrapolation is our own. The atoms are at rest, so it leaves out phonons, as well as grain boundaries, surfaces, spin–orbit coupling and localisation beyond the cell.", "structures found by": "Three supercells of different shapes each had 208 Rh sites. In each, 6 random Rh atoms were replaced by Cl. Each cell was shaken and relaxed on the learned potential PET-MAD, and PBEsol then relaxed its atoms and its cell. The disorder is frozen in, and wasn't annealed. We didn't calculate whether the crystal would hold so much, or would hold it in this form, so a real film may instead have other defects, clusters or a second phase.", "our tests": "We compared about 680 of our results with about 3 defects for each 100 sites, in PBEsol, with the dilute limit by another method and program, which they needn't match exactly. In hosts with ample carriers, about 530 defects with no spin gave a median of 0.99 times that limit, with four fifths between 0.78 and 1.22 times, and all between 0.3 and 2.5. Another 70 weak scatterers, whose limit is under 5 µΩ·cm, gave 0.8 to 2.3 times, and 34 that were run with spin 0.2 to 1.9. In semimetals and other hosts with few carriers, 46 gave 0.1 to 3.3 times. That leaves out the cases that we call unresolved and ten whose guests lay in another place, and no larger amount was compared. The functionals share these errors, so their spread is no bound on them.", "lab check": "This method narrowly passed its lab check on crystals. r²SCAN (or PBEsol, for three with moments) was off by a factor of 1.32 on average, where our limit for passing is 1.35, against the measured residual resistivities of 21 crystals with 2 to 26% of vacancies or solutes. It gave 0.6 to 1.3 times the measured value, but 3.5 times for one nitride whose perfect crystal is unstable. It put in the right order all ten pairs that differ only in amount, and whose measured values differ by over 20%. None had interstitials or exchanged atoms, and none was of NiAl, TiN, Ru, Mo, Rh or Ir.", "results": {"r²SCAN": {"the residual resistivity, in µΩ·cm": 11.7, "the same from each cell alone, µΩ·cm": [10.9, 11.5, 12.6], "the same from η of 0.2 to 0.6 eV, µΩ·cm": 12.3, "the same for the perfect crystal, which should give zero, µΩ·cm": 0.3, "states at the Fermi level, per eV and atom": 1.2, "the perfect crystal's states there": 1.1}, "PBEsol": {"the residual resistivity, in µΩ·cm": 11.8, "the same from each cell alone, µΩ·cm": [11.0, 11.7, 12.7], "the same from η of 0.2 to 0.6 eV, µΩ·cm": 12.5, "the same for the perfect crystal, which should give zero, µΩ·cm": 0.3, "states at the Fermi level, per eV and atom": 1.2, "the perfect crystal's states there": 1.2}, "LDA": {"the residual resistivity, in µΩ·cm": 11.8, "the same from each cell alone, µΩ·cm": [11.0, 11.7, 12.7], "the same from η of 0.2 to 0.6 eV, µΩ·cm": 12.5, "the same for the perfect crystal, which should give zero, µΩ·cm": 0.3, "states at the Fermi level, per eV and atom": 1.2, "the perfect crystal's states there": 1.2}}, "the methods' range, as % of their mean": 1, "the resistivity over the number of defects for each 100 of all the sites, µΩ·cm": {"r²SCAN": 4.1, "PBEsol": 4.1, "LDA": 4.1}, "each element's rough share of the states at the Fermi level within the atoms' spheres, in r²SCAN, %": {"Rh": 99, "Cl": 1}, "the relaxed cells, in PBEsol": {"density, g/cm³": 12.4, "the perfect crystal's density, g/cm³": 12.7, "swelling over the perfect crystal with as many sites, % by volume (unsure by 0.5 points or more)": 0.8, "the largest principal strain of any cell against the perfect crystal, at equal volumes, % (unsure by up to 2 points)": 0.1, "rms move of the atoms from their sites, Å": 0.09, "shortest and typical distance from an atom of the first element to the nearest of the second, Å": {"Cl–Cl": [2.82, 3.92], "Cl–Rh": [2.26, 2.35], "Rh–Rh": [2.57, 2.65]}}, "the first cell": {"vectors, Å": [[3.789, -9.46, 9.467], [3.781, -7.569, -11.359], [13.236, 5.671, 0.005]], "atoms, Å": [["Cl", 15.12, -0.49, -3.74], ["Cl", 11.55, -7.24, 7.29], ["Cl", 3.44, -2.19, -2.0], ["Cl", 11.39, 1.94, 2.4], ["Cl", 4.01, 0.31, -0.44], ["Cl", 3.77, -1.85, 1.36], ["Rh", 17.05, -3.76, -9.45], ["Rh", 17.07, -5.69, -7.52], ["Rh", 17.03, -7.59, -5.65], ["Rh", 15.12, -11.35, -3.77], ["Rh", 17.02, -9.47, -3.77], ["Rh", 18.92, -7.58, -3.77], ["Rh", 15.11, -13.22, -1.85], ["Rh", 17.03, -11.34, -1.88], ["Rh", 18.92, -9.45, -1.88], ["Rh", 11.36, -5.68, -9.48], ["Rh", 13.21, -3.76, -9.48], ["Rh", 15.13, -1.89, -9.46], ["Rh", 9.46, -9.47, -7.54], ["Rh", 11.35, -7.58, -7.55], ["Rh", 13.19, -5.68, -7.54], ["Rh", 15.13, -3.74, -7.53], ["Rh", 9.45, -11.35, -5.67], ["Rh", 11.35, -9.47, -5.66], ["Rh", 13.22, -7.58, -5.66], ["Rh", 15.13, -5.69, -5.65], ["Rh", 17.04, -3.8, -5.65], ["Rh", 9.45, -13.23, -3.79], ["Rh", 11.34, -11.35, -3.77], ["Rh", 13.23, -9.46, -3.78], ["Rh", 15.13, -7.58, -3.77], ["Rh", 17.02, -5.69, -3.77], ["Rh", 9.44, -15.11, -1.87], ["Rh", 11.35, -13.24, -1.87], ["Rh", 13.23, -11.34, -1.88], ["Rh", 15.13, -9.46, -1.89], ["Rh", 17.02, -7.58, -1.88], ["Rh", 15.13, -11.34, 0.01], ["Rh", 17.03, -9.46, 0.01], ["Rh", 18.92, -7.57, 0.01], ["Rh", 5.65, -7.55, -9.42], ["Rh", 7.54, -5.67, -9.4], ["Rh", 9.45, -3.78, -9.45], ["Rh", 5.68, -9.46, -7.54], ["Rh", 7.57, -7.56, -7.54], ["Rh", 9.47, -5.68, -7.56], ["Rh", 11.34, -3.78, -7.57], ["Rh", 13.23, -1.89, -7.57], ["Rh", 15.12, 0.01, -7.55], ["Rh", 5.68, -11.36, -5.67], ["Rh", 7.57, -9.46, -5.69], ["Rh", 9.46, -7.57, -5.67], ["Rh", 11.35, -5.68, -5.67], ["Rh", 13.22, -3.8, -5.67], ["Rh", 15.13, -1.92, -5.71], ["Rh", 7.57, -11.35, -3.78], ["Rh", 9.46, -9.46, -3.78], ["Rh", 11.34, -7.57, -3.77], ["Rh", 13.24, -5.68, -3.78], ["Rh", 15.14, -3.81, -3.78], ["Rh", 7.57, -13.24, -1.88], ["Rh", 9.46, -11.35, -1.88], ["Rh", 11.35, -9.46, -1.88], ["Rh", 13.24, -7.57, -1.89], ["Rh", 15.13, -5.69, -1.89], ["Rh", 17.04, -3.81, -1.87], ["Rh", 7.57, -15.13, 0.01], ["Rh", 9.46, -13.23, 0.01], ["Rh", 11.35, -11.35, 0.01], ["Rh", 13.25, -9.46, 0.01], ["Rh", 15.13, -7.57, 0.0], ["Rh", 17.02, -5.69, 0.01], ["Rh", 13.24, -11.36, 1.9], ["Rh", 15.13, -9.47, 1.88], ["Rh", 17.02, -7.57, 1.9], ["Rh", 3.78, -7.55, -7.55], ["Rh", 5.68, -5.67, -7.57], ["Rh", 7.57, -3.77, -7.56], ["Rh", 5.68, -7.57, -5.67], ["Rh", 7.57, -5.67, -5.67], ["Rh", 9.46, -3.79, -5.67], ["Rh", 11.34, -1.9, -5.68], ["Rh", 13.2, 0.02, -5.7], ["Rh", 5.68, -9.47, -3.78], ["Rh", 7.57, -7.57, -3.78], ["Rh", 9.46, -5.69, -3.78], ["Rh", 11.34, -3.79, -3.78], ["Rh", 13.19, -1.93, -3.78], ["Rh", 5.69, -11.36, -1.89], ["Rh", 7.57, -9.46, -1.89], ["Rh", 9.45, -7.57, -1.89], ["Rh", 11.35, -5.69, -1.88], ["Rh", 13.23, -3.81, -1.88], ["Rh", 15.13, -1.94, -1.84], ["Rh", 7.57, -11.35, 0.01], ["Rh", 9.46, -9.46, 0.01], ["Rh", 11.35, -7.57, 0.0], ["Rh", 13.24, -5.68, 0.0], ["Rh", 15.13, -3.8, 0.01], ["Rh", 7.57, -13.24, 1.9], ["Rh", 9.45, -11.35, 1.9], ["Rh", 11.35, -9.46, 1.89], ["Rh", 13.24, -7.57, 1.89], ["Rh", 15.13, -5.69, 1.9], ["Rh", 17.01, -3.79, 1.9], ["Rh", 13.26, -9.46, 3.77], ["Rh", 15.13, -7.57, 3.79], ["Rh", 17.02, -5.68, 3.8], ["Rh", 3.81, -5.64, -5.7], ["Rh", 5.67, -3.78, -5.68], ["Rh", 7.58, -1.91, -5.71], ["Rh", 3.83, -7.6, -3.77], ["Rh", 5.67, -5.67, -3.79], ["Rh", 7.57, -3.8, -3.8], ["Rh", 9.46, -1.9, -3.79], ["Rh", 11.35, 0.0, -3.78], ["Rh", 13.19, 1.9, -3.79], ["Rh", 5.68, -7.58, -1.88], ["Rh", 7.57, -5.69, -1.89], ["Rh", 9.45, -3.8, -1.89], ["Rh", 11.34, -1.93, -1.89], ["Rh", 13.19, 0.01, -1.86], ["Rh", 5.68, -9.47, 0.02], ["Rh", 7.57, -7.58, 0.01], ["Rh", 9.46, -5.68, 0.0], ["Rh", 11.34, -3.8, 0.01], ["Rh", 13.23, -1.92, 0.01], ["Rh", 15.11, -0.02, 0.0], ["Rh", 5.68, -11.35, 1.89], ["Rh", 7.57, -9.46, 1.89], ["Rh", 9.46, -7.56, 1.89], ["Rh", 11.35, -5.68, 1.89], ["Rh", 13.24, -3.79, 1.9], ["Rh", 15.13, -1.91, 1.9], ["Rh", 7.58, -11.35, 3.79], ["Rh", 9.46, -9.46, 3.77], ["Rh", 11.35, -7.58, 3.78], ["Rh", 13.25, -5.67, 3.77], ["Rh", 15.13, -3.78, 3.79], ["Rh", 13.28, -7.6, 5.65], ["Rh", 15.13, -5.66, 5.68], ["Rh", 17.01, -3.78, 5.68], ["Rh", 18.9, -7.56, 3.78], ["Rh", 3.81, -3.8, -3.81], ["Rh", 5.71, -1.89, -3.82], ["Rh", 7.56, -0.05, -3.82], ["Rh", 3.83, -5.66, -1.85], ["Rh", 5.73, -3.81, -1.9], ["Rh", 7.57, -1.89, -1.9], ["Rh", 9.47, -0.04, -1.88], ["Rh", 11.33, 1.88, -1.86], ["Rh", 13.22, 3.79, -1.88], ["Rh", 3.79, -7.58, 0.01], ["Rh", 5.7, -5.7, 0.02], ["Rh", 7.59, -3.8, 0.0], ["Rh", 9.45, -1.91, 0.0], ["Rh", 11.34, -0.02, 0.0], ["Rh", 13.2, 1.87, 0.01], ["Rh", 5.68, -7.57, 1.9], ["Rh", 7.57, -5.69, 1.9], ["Rh", 9.46, -3.79, 1.9], ["Rh", 11.35, -1.88, 1.88], ["Rh", 13.26, -0.05, 1.88], ["Rh", 5.67, -9.46, 3.78], ["Rh", 7.57, -7.56, 3.78], ["Rh", 9.45, -5.67, 3.78], ["Rh", 11.35, -3.78, 3.78], ["Rh", 13.24, -1.9, 3.8], ["Rh", 15.13, -0.02, 3.8], ["Rh", 5.64, -11.35, 5.64], ["Rh", 7.58, -9.43, 5.63], ["Rh", 9.45, -7.57, 5.63], ["Rh", 11.33, -5.62, 5.63], ["Rh", 13.25, -3.78, 5.68], ["Rh", 15.13, -1.9, 5.7], ["Rh", 13.27, -5.64, 7.61], ["Rh", 15.13, -3.77, 7.58], ["Rh", 1.82, -3.85, -1.89], ["Rh", 5.74, -0.04, -1.95], ["Rh", 3.81, -3.87, 0.03], ["Rh", 5.78, -1.93, 0.01], ["Rh", 7.56, -0.01, 0.02], ["Rh", 9.48, 1.87, 0.04], ["Rh", 11.35, 3.81, 0.0], ["Rh", 3.78, -5.68, 1.92], ["Rh", 5.72, -3.82, 1.93], ["Rh", 7.56, -1.91, 1.93], ["Rh", 9.43, -0.03, 1.88], ["Rh", 3.78, -7.56, 3.79], ["Rh", 5.67, -5.67, 3.79], ["Rh", 7.57, -3.77, 3.79], ["Rh", 9.45, -1.9, 3.79], ["Rh", 11.34, -0.05, 3.83], ["Rh", 5.67, -7.56, 5.66], ["Rh", 7.57, -5.66, 5.67], ["Rh", 9.45, -3.77, 5.68], ["Rh", 11.35, -1.9, 5.69], ["Rh", 5.62, -9.42, 7.55], ["Rh", 7.56, -7.49, 7.5], ["Rh", 9.43, -5.63, 7.58], ["Rh", 1.79, -1.88, 0.02], ["Rh", 5.68, 1.91, 0.05], ["Rh", 1.84, -3.82, 1.91], ["Rh", 5.71, 0.0, 1.95], ["Rh", 3.78, -3.79, 3.81], ["Rh", 3.78, -5.67, 5.68], ["Rh", 3.79, -7.54, 7.57], ["Rh", 7.57, -17.0, -1.88]]}, "run_times": ["relaxations with the learned potential PET-MAD, and not DFT, 4 runs (208 atoms): 39 to 84 s each on 4 vCPUs (AMD EPYC).", "PBEsol relaxation, in VASP, 5 runs (208 atoms): 1,520 to 7,147 s each on 32 vCPUs (AMD EPYC, Intel Xeon).", "r²SCAN single point with optical matrix elements, in VASP, 6 runs (208 atoms): 2,583 to 7,180 s each on 32 vCPUs (AMD EPYC, Intel Xeon).", "PBEsol single point with optical matrix elements, in VASP, 6 runs (208 atoms): 1,540 to 7,345 s each on 32 vCPUs (AMD EPYC, Intel Xeon).", "LDA single point with optical matrix elements, in VASP, 6 runs (208 atoms): 1,987 to 5,014 s each on 32 vCPUs (AMD EPYC)."]}